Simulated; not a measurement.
{"formula": "Na2CaFeCl6", "space_group": "P1", "property": "relaxed structure and formation energy", "method": {"name": "r²SCAN+U (U = 2.5 eV on Fe)", "program": "dft", "known_error": "On oxides and halides with a U in our tests, it missed measured formation enthalpies by 0.03 eV per atom and volumes by 1% on average. Its competing phases and elements may have used any of our builds. Put on one zero, their energies agreed within 0.13 meV per atom in nine of ten, but about one magnetic run in fifty ended in another state."}, "notes": ["A learned potential took the relaxation's first steps, and DFT finished it. No distortion of lower symmetry was looked for, except any that an order of spins or orbitals brings, so the crystal may be unstable against one.", "The hull is built from a list of measured and predicted phases of these elements, in the same method. Most of those were relaxed by a learned potential and then loosely by DFT, which in a few left the potential's cell as it was.", "The energies of the metals with a U, and of O₂, F₂ and Cl₂, each have a shift that is fitted to measured formation enthalpies.", "A label such as Na1 counts that element's sites, in the structure's order.", "The formation energy is relative to bcc Na, fcc Ca, Fe's fitted energy and Cl₂'s fitted energy.", "Our list of phases has no other structure of this formula, so none was compared.", "In our tests on five chlorides and bromides, the gap in r²SCAN with a U was up to 1.5 eV too narrow.", "r²SCAN+U can choose the wrong magnetic order, or give one to a crystal that really has none.", "With a U, an order of the d orbitals can distort a crystal far more than it really does."], "caution": "Some of these results are doubtful; see the notes after them.", "structure": {"cell": {"a": 6.77, "b": 6.812, "c": 7.173, "alpha": 90.6, "beta": 117.66, "gamma": 119.72}, "sites": [["Na", "1a", 0, 0, 0], ["Na", "1a", 0.0101, 0.5081, 0.5097], ["Ca", "1a", 0.4093, 0.7043, 0.1117], ["Fe", "1a", 0.4037, 0.2006, 0.6033], ["Cl", "1a", 0.2538, 0.4192, 0.3413], ["Cl", "1a", 0.2621, 0.3119, 0.8217], ["Cl", "1a", 0.5112, 0.9451, 0.8253], ["Cl", "1a", 0.5131, 0.0951, 0.346], ["Cl", "1a", 0.8829, 0.5654, 0.8263], ["Cl", "1a", 0.925, 0.8326, 0.3407]], "relaxed_in": "r²SCAN+U (U = 2.5 eV on Fe)", "before_relaxation": {"source": "a calculated one from the Alexandria database", "space_group": "R3", "cell": {"a": 6.866, "c": 18.119}, "sites": [["Na", "3a", 0, 0, 0], ["Na", "3a", 0, 0, 0.4976], ["Ca", "3a", 0, 0, 0.2039], ["Fe", "3a", 0, 0, 0.7018], ["Cl", "9b", 0.0072, 0.3837, 0.441], ["Cl", "9b", 0.0581, 0.6943, 0.2816]]}}, "values": {"formation_energy_eV_per_atom": -1.991, "energy_above_hull_meV_per_atom": 25, "band_gap_eV": 3.34, "gap_is_direct": false, "least_direct_gap_eV": 3.36, "density_g_per_cm3": 2.44, "volume_Å3_per_atom": 24.17, "magnetic_order": "ferromagnetic", "kind_of_order_is_decided_in_this_method": false, "net_moment_μB_per_formula_unit": 4.0, "dimensions_of_bonding": 3, "is_polar": true, "nearest_neighbours_Å": {"Fe–Cl": 2.46, "Ca–Cl": 2.69, "Na–Cl": 2.71}, "neighbours": {"Na1 and Na2": "6 Cl at 2.71 to 2.91 Å [NaCl₆ octahedron, angles 73 to 107°]", "Ca": "6 Cl at 2.69 to 2.79 Å [CaCl₆ octahedron, angles 85 to 96°]", "Fe": "6 Cl at 2.46 to 2.56 Å [FeCl₆ octahedron, angles 85 to 94°]", "Cl1, Cl2, Cl3, Cl4, Cl5 and Cl6": "1 Fe at 2.46 to 2.56 Å, 1 Ca at 2.69 to 2.79 Å and 2 Na at 2.71 to 2.91 Å"}, "shortest_distances_of_other_pairs_Å": {"Na–Ca": 3.63, "Na–Fe": 3.64}, "lowest_mixture_of_other_formulas": [{"formula": "Na6FeCl8", "space_group": "Fm-3m", "share_of_atoms": 0.5, "formation_energy_eV_per_atom": -1.914, "structure_is_from": "the Materials Project"}, {"formula": "CaCl2", "space_group": "Pbcn", "share_of_atoms": 0.3, "formation_energy_eV_per_atom": -2.724, "structure_is_from": "the Materials Project"}, {"formula": "FeCl2", "space_group": "C2/m", "share_of_atoms": 0.2, "formation_energy_eV_per_atom": -1.209, "structure_is_from": "the Materials Project"}], "energy_above_that_mixture_meV_per_atom": 25}, "notes_on_the_results": {"notes": ["Another state ties with parallel spins, which are shown by convention.", "The lowest orders that were compared lie within 1 meV per magnetic atom of each other, so in this method the crystal would order only below about 10 K, if at all, unless other pairs of spins couple more strongly.", "The crystal's relaxation began in space group R3 with 10 atoms in the primitive cell, and didn't keep that symmetry.", "Through its 6 Cl, Na1 shares a face with 1 Fe, edges with 3 Ca, and corners with 6 Na (Na–Cl–Na 120 to 127°) and 3 Fe. Through its 6 Cl, Na2 shares a face with 1 Ca, edges with 3 Fe, and corners with 6 Na (Na–Cl–Na 120 to 127°) and 3 Ca. Through its 6 Cl, Ca shares a face with 1 Na, edges with 3 Na, and corners with 3 Na and 6 Fe. Through its 6 Cl, Fe shares a face with 1 Na, edges with 3 Na, and corners with 3 Na and 6 Ca.", "The magnetic order is undecided, since the lowest states are too close to rank with confidence.", "The gap depends on the order: in r²SCAN+U and on the same k-points, another state, with opposed spins and no net moment, has a gap that is 0.06 eV wider.", "Occupations of the d shells' natural orbitals, out of 1 for each spin, with U = 2.5 eV on Fe: Fe, majority 1.00 × 5 and minority 0.99, 0.12, 0.08, 0.03 × 2.", "The electrons with a U may settle in several states, and this is the lowest that a search found in this cell. The orbitals with a U have less symmetry than the starting structure, and the atoms were free to follow.", "The band gap is indirect, from the zone-boundary point k = (0.5, −0.5, 0) to the zone-boundary point k = (−0.5, 0.5, 0.5). Both edges of the gap belong to the minority spin. The least direct gap within one spin lies at the zone-boundary point k = (0, 0.5, −0.5). Here k is in the reciprocal axes of the conventional cell."]}, "run_times": {"relaxation_and_ground_state": ["The learned potential PET-OMat, first guess at the structure, which DFT may not use (10 atoms): 8 s on 4 vCPUs (Intel Xeon).", "r²SCAN+U single point (10 atoms, 50 k-points, spin-polarised): 80 s on 4 vCPUs (Intel Xeon).", "r²SCAN+U search for the lowest filling of the orbitals, 3 runs (10 atoms, spin-polarised, light settings): from 2.9 min (12 k-points) to 4.5 min (16 k-points) on 4 vCPUs (Intel Xeon), summing to 10 min.", "r²SCAN+U single point, 13 runs (10 atoms): from 18 s (3×3×3 k-mesh, spin-polarised, light settings) to 2.7 min (48 k-points, spin-polarised) on 4 vCPUs (Intel Xeon), summing to 23 min.", "r²SCAN+U single point, 7 runs (20 atoms, 24 k-points, spin-polarised, light settings): 20 to 56 s each on 16 vCPUs, summing to 4.5 min.", "r²SCAN+U relaxation, 6 runs (spin-polarised): from 30 s (10 atoms, 50 k-points, 5 steps) to 6.1 min (20 atoms, 96 k-points, 2 steps) on 16 vCPUs (Intel Xeon), summing to 18 min.", "r²SCAN+U single point with band energies, 2 runs (10 atoms, 192 k-points, spin-polarised): 56 s (bands at 29 k-points) and 76 s (bands at 112 k-points) on 16 vCPUs (Intel Xeon).", "Together these used 8.9 vCPU-hours."]}}